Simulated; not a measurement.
{"formula": "Nb2AlC", "space_group": "P6_3/mmc", "property": "thermal expansion", "method": {"name": "the quasi-harmonic approximation to first order (Grüneisen's relation), by finite displacements in r²SCAN", "program": "The DFT code for the forces and stresses, with our own scripts for the phonons and their sums", "known_error": "In our test of r²SCAN on 24 metals, mostly elements, the mean coefficient near 300 K was typically 10% from the measured one, and nine in ten were within 27%, while along an axis r²SCAN and PBEsol differed by up to 7 × 10⁻⁶/K in seven metals, and by 17 in a layered one."}, "notes": ["The phonons are frozen waves at 2 special wavevectors, in supercells of up to 32 atoms, with the crystal pulled and pushed by up to 0.8%.", "The modes and the stiffness are kept as at 0 K, so above 300 K a real crystal's coefficient usually rises further than these do.", "The full quasi-harmonic approximation, which lets the crystal soften as it swells and here, as a simplification, takes each frequency as a straight line in the strain, is no surer than the first order.", "In our test, a finer set of wavevectors typically moved the Grüneisen parameter of a group of modes by under 0.1, but by up to 0.4, and its mean frequency by up to 6%.", "The listed modes are at the volume of 0 K, and their Grüneisen parameters are for pressure from all sides. A single mode's is less sure than a group's, above all at a low frequency.", "In a metal the axes are much less sure than their mean.", "Left out are defects, melting and other changes of phase, and any anharmonicity beyond the modes' shift with strain.", "A mean coefficient is over the directions, and at one temperature unless a range is named. The bulk moduli are Reuss's bound. Those at 0 and 300 K are the static lattice's at those temperatures' volumes, so they have only the softening that comes from swelling. The modes are grouped by frequency, and their Grüneisen parameters are weighted by heat capacity. Those, the thermal pressures and any compliances are at the volume of 0 K with zero-point motion, and the mean coefficient is the thermal pressure over three times the modulus there.", "Wavevectors q are in the reciprocal axes of the conventional cell."], "values": {"mean_linear_expansion_at_300_K_1e-6_per_K": 6.4, "expansion_by_axis_at_300_K_1e-6_per_K": {"a": 6.7, "b": 6.7, "c": 5.6}, "thermal_pressure_by_axis_at_300_K_MPa_per_K": {"a": 3.5, "b": 3.5, "c": 3.3}, "compliances_at_0_K_per_TPa": {"S11 + S12": 3.02, "S13": -1.17, "S33": 4.19}, "mean_linear_expansion_by_temperature_1e-6_per_K": {"100 K": 2.8, "200 K": 5.3, "300 K": 6.4, "400 K": 6.9, "500 K": 7.2, "700 K": 7.5, "1000 K": 7.8, "1300 K": 8.0}, "mean_linear_expansion_from_300_to_1000_K_1e-6_per_K": 7.4, "fully_quasi_harmonic_expansion_at_300_K_1e-6_per_K": 6.5, "electrons_part_of_expansion_1e-6_per_K": 0.1, "mean_gruneisen_parameter_at_300_K": 1.48, "mean_frequency_by_third_of_the_modes_cm-1": {"lowest": 166, "middle": 239, "highest": 544}, "gruneisen_parameter_by_third_of_the_modes": {"lowest": 1.3, "middle": 1.6, "highest": 1.5}, "part_of_mean_expansion_by_third_of_the_modes_1e-6_per_K": {"lowest": 2.2, "middle": 2.5, "highest": 1.5}, "thermal_pressure_at_300_K_MPa_per_K": 3.4, "zero_point_swelling_percent_of_volume": 0.5, "volume_at_300_K_Å3_per_atom": 14.67, "density_at_300_K_g_per_cm3": 6.36, "static_bulk_modulus_GPa": 184, "bulk_modulus_at_0_K_GPa": 180, "bulk_modulus_at_300_K_GPa": 178, "heat_capacity_at_constant_pressure_at_300_K_J_per_K_mol_atoms": 20.6, "specific_heat_at_300_K_J_per_g_K": 0.367, "electrons_part_of_heat_capacity_J_per_K_mol_atoms": 0.3, "calculated_wavevectors": [{"at": "q = (1/4, 0, 1/2)", "percent_of_zone": 50.0, "modes_as_cm-1_and_gruneisen_parameter": [[121, 1.1], [121, 1.1], [124, 1.0], [124, 1.0], [171, 1.63], [171, 1.63], [174, 1.18], [174, 1.18], [198, 1.84], [198, 1.84], [201, 1.73], [201, 1.73], [227, 1.54], [227, 1.54], [272, 1.55], [272, 1.55], [340, 2.24], [340, 2.24], [592, 1.1], [592, 1.1], [611, 1.09], [611, 1.09], [623, 1.08], [623, 1.08]]}, {"at": "q = (1/4, 1/4, 1/2)", "percent_of_zone": 50.0, "modes_as_cm-1_and_gruneisen_parameter": [[150, 0.7], [150, 0.7], [189, 1.57], [189, 1.57], [202, 1.59], [202, 1.59], [218, 1.55], [218, 1.55], [221, 1.76], [221, 1.76], [236, 1.27], [236, 1.27], [258, 1.93], [258, 1.93], [280, 1.66], [280, 1.66], [337, 2.16], [337, 2.16], [594, 1.17], [594, 1.17], [617, 1.13], [617, 1.13], [637, 1.2], [637, 1.2]]}]}, "measured": ["The measured bulk modulus is 165 GPa, from ultrasonic speeds of sound, on a polycrystal (Hettinger et al., Physical Review B, 2005).", "Measured: bulk modulus 165 GPa (sound velocities).", "Measured: density 6.5 g/cm³ (theoretical density from lattice parameters).", "Measured: density 6.5 g/cm³.", "Measured: heat capacity 86 J/(mol K), or 21.5 J/(K·mol of atoms) (ceramic, 298 K).", "Measured: heat capacity 86 J/(mol K) (ceramic, 298 K).", "Measured: linear thermal expansion coefficient 8.7 10⁻⁶/K (211 MAX phase, polycrystal, dilatometry).", "Measured: linear thermal expansion coefficient 8.8 10⁻⁶/K (powder, in the basal plane, 298 to 1073 K, high-temperature X-ray diffraction).", "Measured: linear thermal expansion coefficient 6.8 10⁻⁶/K (powder, along c, 298 to 1073 K, high-temperature X-ray diffraction).", "Measured: linear thermal expansion coefficient 6.8 10⁻⁶/K (211 MAX phase, along c, high-temperature diffraction)."], "structure": {"cell": {"a": 3.104, "c": 13.954}, "sites": [["Nb", "4f", "1/3", "2/3", 0.5894], ["Al", "2c", "1/3", "2/3", 0.25], ["C", "2a", 0, 0, 0]], "relaxed_in": "r²SCAN", "starting_structure": "a calculated one from the Materials Project"}, "ground_state": {"method": "r²SCAN", "program": "dft", "energy_above_hull_meV_per_atom": 1, "magnetic_order": "none"}, "notes_on_the_results": {"notes": ["The wavevectors were chosen by the learned potentials PET-OMAD and PET-MAD, which give 7.8 and 6.9 × 10⁻⁶/K for the mean coefficient at 300 K, on structures that the potentials relaxed and DFT didn't. To judge by them, this set may miss the mean coefficient by 0.1 × 10⁻⁶/K, and an axis by 0.5.", "No mode at these wavevectors has a negative Grüneisen parameter.", "In DFT the crystal has no imaginary mode at the wavevectors that were calculated for these numbers, near the volume that zero-point motion gives it. The electrons are smeared by 0.25 eV, which can hide an instability that comes from states near the Fermi level. The crystal is stable throughout the zone in the learned potentials PET-OMAD, PET-MAD and PET-OMat, on structures that the potentials relaxed and DFT didn't.", "A separate calculation of its harmonic spectrum, by frozen waves, found no imaginary mode at its own wavevectors."]}, "run_times": {"this_property": ["The learned potential PET-OMAD, relaxation, and quasi-harmonic phonons in supercells (8-atom unit cell): 89 s on 4 vCPUs (Intel Xeon).", "The learned potential PET-MAD, relaxation, and quasi-harmonic phonons in supercells (8-atom unit cell): 84 s on 4 vCPUs (Intel Xeon).", "The learned potential PET-OMat, relaxation, and quasi-harmonic phonons in supercells (8-atom unit cell): 84 s on 4 vCPUs (Intel Xeon).", "r²SCAN single point, 12 runs (8 atoms, 1,024 k-points): 14 to 20 s each on 4 vCPUs, summing to 3.3 min.", "r²SCAN single point, 28 runs (32 atoms): from 29 s (60 k-points) to 45 s (72 k-points) on 16 vCPUs (AMD EPYC), summing to 18 min.", "Together these used 5.2 vCPU-hours."]}}